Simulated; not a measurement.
{"material": "amorphous SiO₂/largely crystalline HfO₂ with an oxide layer of 50% Ge and 50% Sr, at 3.6×10¹⁴ cations/cm²", "family": "thinner and thicker dipole layers between amorphous silica and largely crystalline hafnia", "design": {"dopant": "Sr", "codopant": "Ge", "share": 50, "cations": 4}, "added_cations_1e14_per_cm2": {"Ge": 1.81, "Sr": 1.81}, "method": "Learned potentials made this structure. NEP89 quenched the two films, and PET-MAD relaxed them, and then, with every mass set to 25 u, melted the middle of the stack at 5000 K, held it at 3200 K for 4.5 ps, cooled it to 1400 K in 9 ps and then to 100 K, and relaxed it. r²SCAN at 500 eV (PAW, Γ point, dipole correction) then relaxed it for up to 12 steps, towards 0.12 eV/Å. Atoms tagged 0 stayed where the potentials put them, and those tagged 2 moved as one body. The undoped stacks' and crystalline oxides' values were calculated beforehand in the DFT code, with the same PAW files. A threshold shift is the vacuum step of a blank, which is the same stack with a layer of HfO₂, less this stack's. The blank's layer has as many cations as this one. What HSE06 adds to the blank is taken from a blank with eight. No cell was tested for whether bonds still join the silica to the hafnia.", "check_against_measurements": "At this dose the method failed its check. With La, Al and Y, mean shifts from the blank were 0.165 V off, where predicting no shift gives 0.166, though the three came out in the measured order. From the stack with no layer, which wasn't the check's zero, they were 0.05 V off. The measured values were interpolated or scaled from other doses, and the other elements and quantities are unchecked at this one. No measured shift was compared for Ge. Measured with Sr alone, in other stacks: the most negative of five caps of unknown dose (Kirsch et al., Applied Physics Letters, 2008), whose shifts were 0.25 to 0.6 V in size (Sivasubramani et al., VLSI Symposium 2007).", "limits": "There is no silicon channel, gate metal or fixed charge, and the layer was put at the interface by hand. The potentials have no explicit long-range electrostatics. PET-MAD's energies favour large dipoles more than r²SCAN's do, so it probably exaggerates differences between layers. The slab's free faces can set its gap. The melt's height is fixed by an assumed volume for each oxide, which the added thickness mostly repeats.", "note": "This is one small glass. Its step scatters from glass to glass by 0.6 to 1.2 V, depending on the layer, so only the mean of many is a prediction. A state's shares are as the DFT code divides it among the atoms, and another division would give other shares.", "zero_of_the_shifts": "The blank only adds HfO₂ to HfO₂, which should shift nothing, yet its vacuum step lies 0.21 ± 0.05 V from that of the stack with no layer, for an unknown cause. So the zero of these shifts is unsure by about that much, and those from the blank were mostly more negative than the measured ones.", "threshold_shift_of_all_cells_V": {"mean": -0.44, "standard_error": 0.072, "cells": 128, "mean_from_the_stack_with_no_layer": -0.226}, "r2SCAN": {"vacuum_step_hafnia_less_silica_eV": -1.144, "slab_gap_eV": 3.998, "highest_filled_state_shares": {"Si": 0.05, "O": 0.94, "Hf": 0.0, "Sr": 0.01, "Ge": 0.0}, "lowest_empty_state_shares": {"Si": 0.08, "O": 0.54, "Hf": 0.26, "Sr": 0.02, "Ge": 0.1}, "threshold_shift_V": -0.676, "largest_force_left_eV_per_angstrom": 0.138, "dopants": {"Ge": {"effective_coordination_number": 3.98, "oxygen_bond_angstrom": 1.749, "share_of_its_oxygens_on_Si": 0.38, "share_of_its_oxygens_on_Hf": 0.62}, "Sr": {"effective_coordination_number": 4.96, "oxygen_bond_angstrom": 2.503, "share_of_its_oxygens_on_Si": 0.89, "share_of_its_oxygens_on_Hf": 0.33}}, "Si_O_Si_bridges": 40, "oxygens_on_one_Si": 15, "O_O_bonds": 0}, "structure_from_the_learned_potentials": {"cell_angstrom": [10.5, 10.5, 28.0], "elements": "Si Si Si O O O O O Si O O O O O O O O O Si O Si O O O Si O O O O O Si O Si O O Si Si O Si Si Si O O O Si O O O Si O O Si O Si Si O O O O O O O O Si O O O Si Si O Si Si Hf O O Hf Hf O Hf O O O O O O Hf O Hf O Hf Hf O O Hf Hf O O O O Hf O O Hf O O O O Hf Hf Hf O Hf O O O O O Hf O O O O O Hf O Hf Hf O Hf O O O Hf O Hf O O O O O Hf O O O O Sr O Sr O Ge Ge O O O", "tags": "1010001100100101101101001010101101011000111101100110110100011001010110001221222122211212222212121222111211211122111121211121212211112222212111211111111111", "positions_angstrom": [[6.398, 9.328, 10.702], [5.356, 6.507, 6.0], [5.612, 1.466, 9.338], [4.18, 5.397, 5.84], [1.628, 4.806, 5.768], [1.114, 8.47, 7.935], [5.0, 1.985, 10.68], [7.19, 4.834, 14.028], [8.049, 5.33, 6.212], [6.78, 2.412, 8.665], [4.703, 8.879, 17.64], [6.089, 2.103, 6.148], [2.906, 4.525, 8.064], [0.014, 1.859, 12.402], [0.042, 10.028, 6.136], [8.588, 3.558, 11.795], [4.752, 5.56, 13.525], [6.75, 5.894, 5.407], [2.744, 5.606, 9.26], [5.669, 10.034, 12.131], [1.043, 8.726, 6.342], [7.767, 8.791, 11.36], [2.514, 9.02, 5.783], [9.442, 9.755, 8.468], [0.444, 1.757, 9.59], [4.476, 9.098, 7.687], [5.442, 8.15, 9.987], [7.927, 3.803, 6.721], [2.502, 9.523, 12.39], [8.487, 1.21, 6.918], [8.233, 5.022, 11.209], [1.97, 2.424, 14.082], [0.017, 8.71, 9.092], [1.182, 4.373, 12.428], [3.513, 2.834, 6.127], [0.684, 3.03, 13.327], [9.05, 2.036, 11.719], [0.571, 7.324, 5.682], [4.574, 1.642, 6.5], [4.758, 7.742, 8.521], [5.836, 2.207, 15.58], [9.452, 1.666, 10.164], [6.407, 0.016, 9.616], [4.648, 5.905, 16.594], [0.358, 5.767, 6.121], [1.747, 2.124, 10.286], [0.846, 9.118, 10.416], [5.62, 6.753, 7.583], [9.351, 6.058, 8.647], [1.214, 5.673, 9.949], [8.755, 4.97, 9.68], [4.083, 9.208, 6.106], [3.328, 5.278, 10.805], [1.812, 5.528, 11.48], [9.804, 0.37, 7.34], [9.637, 7.418, 9.433], [4.896, 7.964, 5.381], [0.142, 5.61, 7.742], [4.504, 1.344, 8.105], [7.888, 1.097, 12.312], [9.98, 3.359, 14.315], [0.369, 1.413, 8.044], [4.37, 0.25, 5.682], [6.334, 5.728, 13.034], [9.456, 5.36, 5.386], [1.771, 7.01, 12.208], [3.315, 7.041, 8.687], [1.242, 8.654, 11.956], [6.678, 0.41, 13.13], [8.207, 6.273, 7.533], [3.06, 4.377, 6.44], [7.349, 2.369, 7.129], [4.672, 0.204, 18.313], [9.861, 5.197, 22.562], [6.364, 8.004, 22.618], [7.866, 4.722, 18.61], [1.114, 9.155, 22.187], [9.863, 10.447, 22.564], [8.111, 3.904, 22.191], [9.765, 6.087, 14.511], [1.113, 7.685, 20.796], [1.111, 5.16, 20.604], [2.861, 5.197, 22.558], [2.591, 4.835, 14.9], [7.204, 3.003, 15.842], [2.863, 1.321, 21.088], [1.275, 1.464, 16.849], [8.114, 9.154, 22.191], [6.359, 2.754, 22.619], [6.362, 1.318, 21.093], [1.112, 3.905, 22.186], [8.11, 2.433, 20.805], [9.174, 8.375, 15.309], [2.863, 6.571, 21.088], [8.623, 7.865, 13.015], [4.621, 10.41, 20.606], [9.744, 3.917, 18.611], [2.863, 8.007, 22.614], [4.618, 5.161, 20.606], [4.613, 3.904, 22.189], [2.97, 6.439, 18.86], [0.627, 4.407, 16.373], [1.077, 0.238, 18.399], [8.113, 7.684, 20.802], [8.32, 5.691, 16.874], [8.969, 6.224, 11.986], [8.112, 5.158, 20.608], [8.291, 0.055, 18.456], [9.326, 7.568, 17.356], [2.115, 3.029, 16.147], [4.615, 7.685, 20.8], [9.86, 1.318, 21.091], [6.454, 0.819, 18.977], [6.336, 6.18, 18.992], [7.332, 9.754, 14.115], [7.582, 8.816, 17.286], [8.112, 10.408, 20.609], [8.635, 4.433, 15.252], [6.362, 5.195, 22.565], [9.814, 1.196, 19.004], [2.777, 3.981, 17.88], [6.167, 3.692, 18.395], [1.111, 10.41, 20.604], [1.1, 6.168, 15.182], [9.866, 8.006, 22.614], [4.683, 4.976, 18.511], [4.616, 9.155, 22.189], [1.11, 2.434, 20.797], [0.815, 5.039, 18.403], [2.689, 7.5, 15.265], [8.391, 0.659, 16.49], [2.062, 9.24, 17.666], [6.364, 6.568, 21.092], [4.613, 2.435, 20.799], [9.862, 6.57, 21.09], [6.363, 10.445, 22.567], [2.864, 10.447, 22.557], [0.798, 6.816, 17.044], [2.86, 2.757, 22.612], [5.839, 1.439, 14.063], [3.155, 7.736, 17.262], [2.933, 1.028, 18.976], [9.863, 2.756, 22.616], [9.933, 9.252, 18.26], [10.396, 8.727, 12.811], [3.262, 1.369, 12.031], [9.765, 6.447, 18.996], [4.138, 8.089, 13.337], [5.179, 1.137, 16.601], [4.304, 5.007, 15.137], [8.064, 9.656, 15.737], [6.627, 5.262, 11.498], [6.6, 7.29, 13.314], [4.528, 3.277, 15.467]]}, "structure_after_r2SCAN": {"cell_angstrom": [10.5, 10.5, 28.0], "elements": "Si Si Si O O O O O Si O O O O O O O O O Si O Si O O O Si O O O O O Si O Si O O Si Si O Si Si Si O O O Si O O O Si O O Si O Si Si O O O O O O O O Si O O O Si Si O Si Si Hf O O Hf Hf O Hf O O O O O O Hf O Hf O Hf Hf O O Hf Hf O O O O Hf O O Hf O O O O Hf Hf Hf O Hf O O O O O Hf O O O O O Hf O Hf Hf O Hf O O O Hf O Hf O O O O O Hf O O O O Sr O Sr O Ge Ge O O O", "tags": "1010001100100101101101001010101101011000111101100110110100011001010110001221222122211212222212121222111211211122111121211121212211112222212111211111111111", "positions_angstrom": [[6.38, 9.372, 10.631], [5.356, 6.507, 6.0], [5.616, 1.469, 9.318], [4.18, 5.397, 5.84], [1.628, 4.806, 5.768], [1.114, 8.47, 7.935], [5.028, 1.984, 10.676], [7.022, 4.953, 13.792], [8.049, 5.33, 6.212], [6.78, 2.412, 8.665], [4.358, 9.193, 17.315], [6.089, 2.103, 6.148], [2.906, 4.525, 8.064], [-0.185, 1.883, 12.375], [0.042, 10.028, 6.136], [8.337, 3.55, 11.699], [4.62, 5.898, 13.3], [6.75, 5.894, 5.407], [2.729, 5.617, 9.24], [5.531, 10.137, 11.932], [1.043, 8.726, 6.342], [7.763, 8.908, 11.304], [2.514, 9.02, 5.783], [9.442, 9.755, 8.468], [0.321, 1.838, 9.57], [4.476, 9.098, 7.687], [5.46, 8.157, 9.956], [7.927, 3.803, 6.721], [2.569, 9.513, 12.335], [8.487, 1.21, 6.918], [8.126, 5.038, 11.1], [1.827, 2.575, 13.925], [0.017, 8.71, 9.092], [0.965, 4.399, 12.233], [3.513, 2.834, 6.127], [0.505, 3.118, 13.188], [8.869, 2.053, 11.663], [0.571, 7.324, 5.682], [4.574, 1.642, 6.5], [4.758, 7.742, 8.521], [5.549, 2.515, 15.293], [9.325, 1.678, 10.117], [6.414, 0.027, 9.514], [4.36, 6.252, 16.306], [0.358, 5.767, 6.121], [1.594, 2.276, 10.283], [0.822, 9.089, 10.442], [5.62, 6.753, 7.583], [9.351, 6.058, 8.647], [1.203, 5.803, 9.888], [8.76, 4.915, 9.617], [4.083, 9.208, 6.106], [3.258, 5.201, 10.776], [1.749, 5.541, 11.414], [9.804, 0.37, 7.34], [9.608, 7.43, 9.414], [4.896, 7.964, 5.381], [0.142, 5.61, 7.742], [4.504, 1.344, 8.105], [7.755, 1.106, 12.344], [9.822, 3.556, 14.162], [0.369, 1.413, 8.044], [4.37, 0.25, 5.682], [6.211, 5.914, 12.822], [9.456, 5.36, 5.386], [1.696, 6.966, 12.23], [3.315, 7.041, 8.687], [1.3, 8.633, 11.963], [6.34, 0.654, 12.965], [8.207, 6.273, 7.533], [3.06, 4.377, 6.44], [7.349, 2.369, 7.129], [4.339, 0.511, 18.008], [9.532, 5.526, 22.248], [6.036, 8.332, 22.303], [7.527, 5.05, 18.311], [0.786, 9.484, 21.872], [9.534, 10.776, 22.249], [7.783, 4.233, 21.877], [9.461, 6.353, 14.311], [0.784, 8.014, 20.482], [0.782, 5.489, 20.29], [2.533, 5.526, 22.244], [2.349, 5.13, 14.563], [6.95, 3.23, 15.632], [2.534, 1.65, 20.774], [0.89, 1.881, 16.603], [7.786, 9.483, 21.877], [6.031, 3.083, 22.304], [6.033, 1.647, 20.779], [0.783, 4.234, 21.872], [7.782, 2.762, 20.49], [8.748, 8.705, 14.947], [2.535, 6.9, 20.774], [8.644, 7.855, 12.892], [4.292, 10.739, 20.291], [9.432, 4.271, 18.252], [2.535, 8.336, 22.299], [4.289, 5.49, 20.292], [4.284, 4.233, 21.874], [2.601, 6.769, 18.57], [0.411, 4.791, 16.081], [0.745, 0.588, 18.087], [7.785, 8.013, 20.488], [8.01, 5.991, 16.573], [8.925, 6.217, 11.834], [7.783, 5.486, 20.294], [7.971, 0.339, 18.163], [9.06, 7.872, 17.01], [1.854, 3.364, 15.911], [4.286, 8.014, 20.486], [9.532, 1.647, 20.777], [6.122, 1.122, 18.651], [6.03, 6.509, 18.679], [6.478, 10.049, 14.187], [7.257, 9.059, 17.054], [7.783, 10.737, 20.294], [8.429, 4.612, 15.079], [6.033, 5.524, 22.251], [9.466, 1.512, 18.694], [2.524, 4.303, 17.616], [5.834, 4.017, 18.104], [0.782, 10.739, 20.29], [0.891, 6.518, 14.779], [9.537, 8.335, 22.3], [4.367, 5.306, 18.208], [4.288, 9.484, 21.875], [0.782, 2.762, 20.483], [0.503, 5.406, 18.086], [2.472, 7.799, 15.009], [8.083, 0.906, 16.191], [1.727, 9.643, 17.248], [6.035, 6.897, 20.778], [4.284, 2.764, 20.484], [9.533, 6.898, 20.776], [6.034, 10.774, 22.253], [2.535, 10.776, 22.242], [0.52, 7.186, 16.668], [2.532, 3.086, 22.298], [5.521, 1.847, 13.718], [2.768, 8.076, 16.991], [2.611, 1.357, 18.659], [9.534, 3.085, 22.301], [9.632, 9.561, 17.931], [10.495, 8.665, 12.9], [3.154, 1.453, 11.922], [9.469, 6.793, 18.668], [4.362, 8.531, 13.611], [4.841, 1.427, 16.262], [4.05, 5.332, 14.858], [7.609, 9.908, 15.506], [6.533, 5.42, 11.297], [6.609, 7.436, 13.163], [4.293, 3.627, 15.234]]}, "run_times": ["melt and quench of 2 cells with the learned potential PET-MAD, 64 runs (154 atoms): 1,842 to 5,367 s each on 4 vCPUs (AMD EPYC, Intel Xeon).", "r²SCAN relaxation, 128 runs (154 atoms): 109 to 813 s each on 16 vCPUs (AMD EPYC, Intel Xeon).", "HSE06 single point, 4 runs (154 atoms): 447 to 645 s each on 16 vCPUs (AMD EPYC)."]}